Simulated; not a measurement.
{"material": "amorphous Al₂O₃", "defect": "Se in place of Al", "method": "These results are calculated by density functional theory, in the hybrid HSE06 unless a key names another functional. The film is modelled by 6 periodic cells, with no surface, which were chosen from 8 for a low energy and a wide gap. First the learned potential PET-MAD-S 1.6 quenched them from the melt at about 60 K/ps, with springs to keep hot anions from pairing. r²SCAN then aged each by keeping whichever of over 100 local disturbances lowered it, and r²SCAN+rVV10 relaxed it to zero stress. Plain r²SCAN then relaxed its atoms once more. Each site is a random Al atom of a cell. The film only relaxes about the defect, and isn't melted or annealed with it, so an impurity that was there during growth may be bonded otherwise. Our plane-wave PAW DFT code relaxed each charge at fixed volume and spin, first in r²SCAN (500 eV) from distorted starts and from the neighbouring charges' structures, and then in HSE06 (450 eV) from the best of those, at the k-point (¼, ¼, ¼), with Γ too for the band edges. Spin–orbit coupling and zero-point motion are left out. Charged cells have Kumagai and Oba's correction, and vertical levels that of Gake et al., both in our own code, with the film's dielectric constants from perturbation theory in r²SCAN, at Γ in one to three of its cells.", "known_error": "In our tests, mostly on vacancies, H and main-group guests in oxides and nitrides, a site's thermodynamic level in HSE06 moved by 0.05 eV in VASP at the same structures (root mean square), by 0.2 in a cell four times as large, and by 0.2 with 60% more starts, which moved a mean of six sites by 0.1. Most hardly moved, and a few by 1 eV or more. Those starts moved HSE06's vertical levels by 0.4 eV, and formation energies in both HSE06 and r²SCAN by 0.2, apart from two sites in Si₃N₄. Where we compared them, HSE06's gaps of such cells lay from about 1.5 eV under measured ones (SiO₂ and AlN) to about 1 over (Nb₂O₅), so whether a level near an edge is in a real film's gap isn't settled.", "check_against_measurements": "In HSE06, eleven vertical levels in amorphous oxides were 0.9 eV from measured absorption, photoemission and detrapping energies (root mean square), which misses our bar of 0.6, though an absorption also has the attraction that these leave out. The error in a change was 1.2 eV, against 2.1 for predicting none. HSE06's thermodynamic levels in two silicate glasses failed against redox potentials in melts: under 80% of pairs were in order, and changes were worse than predicting none. A melt compensates each charge and these cells don't, and the errors follow the defect's charge, by about 1 eV for each unit.", "definitions": "A level is the Fermi level at which two relaxed charges are equal in energy, whatever barrier lies between them. A vertical level keeps the atoms of its first charge, and has no attraction between electron and hole. Each method's edges are its own highest filled and lowest empty levels of the same cell with nothing added. They can be tail states, and they and the film's own traps can lie on the miscoordinated atoms that a fast quench leaves. U is the level at which a charge gains an electron less that at which it loses one. It is given only at sites where every carrier is on or beside the defect, and the spin on the Se changes in both steps with no bond between anions made or broken, so its mean needn't be the difference of the mean levels. A carrier counts as spread if under about half of it lies in a sphere of 15 atoms' volume. So small a cell can't hold a shallow, hydrogen-like state. A state with no unpaired electron is spin-restricted. Each method has its own state of each charge, which is the lowest that it found, except that one with a spread carrier has to be 0.7 eV lower to count, and one with a carrier trapped elsewhere 0.5 eV. Charges that weren't tried can be lower, as the film itself can trap further carriers. A bond is any contact within 0.45 Å of the covalent radii's sum that no third atom bridges at over 80°. Formation energies have the Fermi level at the method's own valence edge, and exchange atoms with trigonal Se and fcc Al. They leave out what the glass itself gained, where undoing the defect shows a gain. If the Se held all the change, its formal valence would be the charge plus 3.", "charges_tried": ["+3", "+2", "+1", "0"], "sites": 6, "levels": [{"charges": "+3/+2", "above_valence_edge_in_hse06_ev": {"mean": 0.22, "standard_deviation": 0.62, "sites": 6}, "below_conduction_edge_in_hse06_ev": {"mean": 5.24, "standard_deviation": 0.57, "sites": 6}, "above_valence_edge_by_site_in_hse06_ev": [0.39, -0.11, 1.37, 0.05, -0.42, 0.03], "above_valence_edge_where_all_carriers_are_on_or_beside_the_defect_in_hse06_ev": {"mean": 0.46, "standard_deviation": 0.63, "sites": 4}, "above_valence_edge_in_r2scan_ev": {"mean": -0.83, "standard_deviation": 0.58, "sites": 6}, "notes_on_hse06": ["At 2 of the 6 sites it lies below the valence edge, so charge +3 is at best metastable.", "At 1 of the 6 sites the spin changes on the atoms beside the Se, and hardly on the Se itself.", "At 1 of the 6 sites a carrier lies mainly on the film's atoms beyond the defect's first neighbours at charge +2, in a trap that the film has anyway or that the defect made.", "At 1 of the 6 sites a carrier lies mainly on the film's atoms beyond the defect's first neighbours at charge +3 and +2, in a trap that the film has anyway or that the defect made."]}, {"charges": "+2/+1", "above_valence_edge_in_hse06_ev": {"mean": 0.25, "standard_deviation": 0.21, "sites": 6}, "below_conduction_edge_in_hse06_ev": {"mean": 5.22, "standard_deviation": 0.24, "sites": 6}, "above_valence_edge_by_site_in_hse06_ev": [0.05, 0.43, 0.58, 0.11, 0.24, 0.09], "above_valence_edge_where_all_carriers_are_on_or_beside_the_defect_in_hse06_ev": {"mean": 0.21, "standard_deviation": 0.25, "sites": 4}, "above_valence_edge_in_r2scan_ev": {"mean": -0.51, "standard_deviation": 0.21, "sites": 6}, "notes_on_hse06": ["At 2 of the 6 sites a carrier lies mainly on the film's atoms beyond the defect's first neighbours at charge +2, in a trap that the film has anyway or that the defect made.", "At 1 of the 6 sites the spin changes on the atoms beside the Se, and hardly on the Se itself."]}, {"charges": "+1/0", "above_valence_edge_in_hse06_ev": {"mean": 2.97, "standard_deviation": 0.59, "sites": 6}, "below_conduction_edge_in_hse06_ev": {"mean": 2.5, "standard_deviation": 0.6, "sites": 6}, "above_valence_edge_by_site_in_hse06_ev": [3.08, 2.45, 3.06, 3.45, 3.64, 2.1], "above_valence_edge_in_r2scan_ev": {"mean": 1.97, "standard_deviation": 0.64, "sites": 6}}, {"charges": "+3/+1", "above_valence_edge_in_hse06_ev": {"mean": 0.23, "standard_deviation": 0.38, "sites": 6}, "below_conduction_edge_in_hse06_ev": {"mean": 5.23, "standard_deviation": 0.34, "sites": 6}, "above_valence_edge_by_site_in_hse06_ev": [0.22, 0.16, 0.98, 0.08, -0.09, 0.06], "above_valence_edge_where_all_carriers_are_on_or_beside_the_defect_in_hse06_ev": {"mean": 0.3, "standard_deviation": 0.38, "sites": 5}, "above_valence_edge_in_r2scan_ev": {"mean": -0.67, "standard_deviation": 0.35, "sites": 6}, "notes_on_hse06": ["At 1 of the 6 sites it lies below the valence edge, so charge +3 is at best metastable.", "At 1 of the 6 sites a carrier lies mainly on the film's atoms beyond the defect's first neighbours at charge +3, in a trap that the film has anyway or that the defect made."]}], "vertical_levels": [{"from_charge": "+3", "to_charge": "+2", "above_valence_edge_in_hse06_ev": {"mean": 3.23, "standard_deviation": 1.04, "sites": 5}, "below_conduction_edge_in_hse06_ev": {"mean": 2.27, "standard_deviation": 0.95, "sites": 5}, "above_valence_edge_by_site_in_hse06_ev": [3.38, 3.87, 4.52, 2.19, null, 2.17], "notes_on_hse06": ["At 1 of the 6 sites there is no value, as a carrier lay away from the defect, the orbital nearest the gap wasn't the defect's, the changed state wasn't found on it, or a calculation failed. The mean leaves such sites out."]}, {"from_charge": "+2", "to_charge": "+3", "above_valence_edge_in_hse06_ev": {"mean": -1.18, "sites": 1}, "below_conduction_edge_in_hse06_ev": {"mean": 6.7, "sites": 1}, "above_valence_edge_by_site_in_hse06_ev": [null, null, -1.18, null, null, null], "notes_on_hse06": ["At 5 of the 6 sites there is no value, as a carrier lay away from the defect, the orbital nearest the gap wasn't the defect's, the changed state wasn't found on it, or a calculation failed. The mean leaves such sites out.", "At 1 of the 6 sites it lies within the valence band."]}, {"from_charge": "+2", "to_charge": "+1", "above_valence_edge_in_hse06_ev": {"mean": 2.14, "standard_deviation": 0.44, "sites": 4}, "below_conduction_edge_in_hse06_ev": {"mean": 3.33, "standard_deviation": 0.32, "sites": 4}, "above_valence_edge_by_site_in_hse06_ev": [2.43, null, 2.61, 1.84, null, 1.69], "notes_on_hse06": ["At 2 of the 6 sites there is no value, as a carrier lay away from the defect, the orbital nearest the gap wasn't the defect's, the changed state wasn't found on it, or a calculation failed. The mean leaves such sites out."]}, {"from_charge": "+1", "to_charge": "0", "above_valence_edge_in_hse06_ev": {"mean": 5.39, "standard_deviation": 0.29, "sites": 3}, "below_conduction_edge_in_hse06_ev": {"mean": 0.03, "standard_deviation": 0.33, "sites": 3}, "above_valence_edge_by_site_in_hse06_ev": [null, 5.18, null, 5.72, null, 5.27], "notes_on_hse06": ["At 3 of the 6 sites there is no value, as a carrier lay away from the defect, the orbital nearest the gap wasn't the defect's, the changed state wasn't found on it, or a calculation failed. The mean leaves such sites out.", "At 1 of the 6 sites it lies within the conduction band."]}, {"from_charge": "0", "to_charge": "+1", "above_valence_edge_in_hse06_ev": {"mean": 0.65, "standard_deviation": 0.49, "sites": 6}, "below_conduction_edge_in_hse06_ev": {"mean": 4.82, "standard_deviation": 0.43, "sites": 6}, "above_valence_edge_by_site_in_hse06_ev": [0.84, 0.46, 0.98, 1.25, 0.52, -0.17], "notes_on_hse06": ["At 1 of the 6 sites it lies within the valence band."]}], "u_by_charge_in_hse06_ev": {"+2": {"mean": -0.23, "standard_deviation": 0.49, "sites": 3}, "+1": {"mean": 2.61, "standard_deviation": 0.68, "sites": 3}}, "states_in_hse06": [{"charge": "+3", "sites_by_where_its_carriers_lie": {"on or beside the defect": 5, "some trapped elsewhere in the film": 1}, "sites_where_it_is_the_lowest_of_the_charges_tried_somewhere_in_the_gap": 4, "sites_by_unpaired_electrons": {"0": 5, "2": 1}, "sites_by_element_with_most_spin": {"O": 1}, "the_guests_spin_and_bonds_are_of": "the 5 of these sites with no carrier elsewhere", "bonds_of_the_added_Se": {"O": {"mean_number": 4.6, "mean_length_angstrom": 1.71}}, "formation_energy_in_r2scan_ev": {"mean": 7.51, "standard_deviation": 1.04, "sites": 6}}, {"charge": "+2", "sites_by_where_its_carriers_lie": {"on or beside the defect": 4, "some trapped elsewhere in the film": 2}, "sites_where_it_is_the_lowest_of_the_charges_tried_somewhere_in_the_gap": 4, "sites_by_unpaired_electrons": {"1": 6}, "sites_by_element_with_most_spin": {"O": 5, "Se": 1}, "the_guests_spin_and_bonds_are_of": "the 4 of these sites with no carrier elsewhere", "spin_on_the_added_Se_where_the_state_has_unpaired_electrons": {"mean": 0.19, "standard_deviation": 0.13, "sites": 4}, "bonds_of_the_added_Se": {"O": {"mean_number": 4.5, "mean_length_angstrom": 1.85}}, "formation_energy_in_r2scan_ev": {"mean": 6.69, "standard_deviation": 0.83, "sites": 6}}, {"charge": "+1", "sites_by_where_its_carriers_lie": {"on or beside the defect": 6}, "sites_where_it_is_the_lowest_of_the_charges_tried_somewhere_in_the_gap": 6, "sites_by_unpaired_electrons": {"0": 6}, "bonds_of_the_added_Se": {"O": {"mean_number": 3.8, "mean_length_angstrom": 1.86}}, "formation_energy_in_r2scan_ev": {"mean": 6.18, "standard_deviation": 0.82, "sites": 6}}, {"charge": "0", "sites_by_where_its_carriers_lie": {"on or beside the defect": 6}, "sites_where_it_is_the_lowest_of_the_charges_tried_somewhere_in_the_gap": 6, "sites_by_unpaired_electrons": {"1": 6}, "sites_by_element_with_most_spin": {"Se": 6}, "spin_on_the_added_Se_where_the_state_has_unpaired_electrons": {"mean": 0.59, "standard_deviation": 0.03, "sites": 6}, "bonds_of_the_added_Se": {"O": {"mean_number": 3.0, "mean_length_angstrom": 1.92}}, "formation_energy_in_r2scan_ev": {"mean": 8.14, "standard_deviation": 0.48, "sites": 6}}], "film": {"cells": 6, "atoms_in_a_cell": {"Al": 44, "O": 66}, "atoms_of_all_its_cells_by_number_of_bonds_in_r2scan": {"Al": {"4": 123, "5": 122, "6": 19}, "O": {"2": 13, "3": 342, "4": 41}}, "density_in_r2scan_rvv10_g_per_cm3": 3.18, "static_dielectric_constant_in_r2scan": 7.95, "electronic_dielectric_constant_in_r2scan": 2.79, "gap_in_hse06_ev": 5.46, "gap_in_r2scan_ev": 4.36, "cells_found_to_trap_one_hole_stably_with_nothing_added_in_hse06": "6 of 6", "level_of_that_hole_above_valence_edge_in_hse06_ev": {"mean": 0.62, "standard_deviation": 0.25, "sites": 6}, "cells_found_to_trap_one_electron_stably_with_nothing_added_in_hse06": "0 of 6"}, "run_times": ["a batch of r²SCAN relaxations in our DFT code, 140 runs (110 atoms): 11 to 943 s each on 16 vCPUs (AMD EPYC, Intel Xeon).", "a batch of r²SCAN single points in our DFT code, 6 runs (110 atoms): 9 to 12 s each on 16 vCPUs (AMD EPYC).", "a batch of HSE06 relaxations in our DFT code, 39 runs (110 atoms): 44 to 571 s each on 16 vCPUs (AMD EPYC).", "a batch of HSE06 single points in our DFT code, 12 runs (110 atoms): 19 to 478 s each on 16 vCPUs (AMD EPYC)."]}